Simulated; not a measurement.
{"formula": "VW2Se2S4", "space_group": "P3m1", "property": "spontaneous polarisation and its reversal", "method": {"name": "r²SCAN+rVV10, with a search for a non-polar structure from which the Berry phase could be followed, at 0 K", "program": "The DFT code, with our own scripts for that search", "known_error": "The error of these figures isn't known, since our tests against measurement counted no such run."}, "notes": ["References were sought only in the crystal's primitive cell. An antipolar order that needs a larger cell wasn't tried, and could lie far lower, even below the crystal.", "The values leave out spin–orbit coupling.", "The remaining notes are on the crystal's structure and ground state.", "r²SCAN+rVV10 can choose the wrong magnetic order, or give one to a crystal that really has none."], "caution": "The crystal's structure or ground state is in some doubt; see the notes after the results.", "structure": {"cell": {"a": 3.212, "c": 19.498}, "sites": [["V", "1a", 0, 0, 0], ["W", "1a", 0, 0, 0.3546], ["W", "1b", "1/3", "2/3", 0.6732], ["Se", "1b", "1/3", "2/3", 0.0828], ["Se", "1b", "1/3", "2/3", 0.9172], ["S", "1a", 0, 0, 0.5938], ["S", "1a", 0, 0, 0.7527], ["S", "1b", "1/3", "2/3", 0.2752], ["S", "1b", "1/3", "2/3", 0.434]], "relaxed_in": "r²SCAN+rVV10", "starting_structure": "a calculated one from the Alexandria database"}, "values": {"spontaneous_polarisation_μC_per_cm2": null, "switching_barrier_upper_bound_meV_per_atom": null, "polar_well_depth_upper_bound_meV_per_atom": null, "ideal_switching_field_upper_bound_MV_per_cm": null}, "ground_state": {"method": "r²SCAN+rVV10", "program": "dft", "energy_above_hull_meV_per_atom": 25, "magnetic_order": "ferromagnetic", "kind_of_order_is_decided_in_this_method": false}, "notes_on_the_results": {"notes": ["This run failed a check, so its figures are only in these notes, as calculated, and aren't given as values. In r²SCAN+rVV10 the crystal's own gap is only 0.10 eV, under our limit of 0.15 eV, below which a Berry phase may not be converged.", "No polarisation or barrier is given. The reference is a non-polar structure halfway to the reversed crystal, but it came out with no gap, or nearly none, which in a magnet may be a failing of the calculation. Each atom is taken straight to a nearby place of its kind in the reversed copy, so routes on which a group turns far, and most on which layers slide, aren't tried.", "Relaxed with its symmetry held, the reference has space group P-3m1, and came out 1.5 meV per atom above the crystal.", "With its own axes and origin, it has a = 3.214 Å and c = 18.85 Å, with V at 1a (0, 0, 0), W at 2d (1/3, 2/3, 0.3352), Se at 2d (1/3, 2/3, 0.0851), S at 2d (1/3, 2/3, 0.5827) and S at 2d (1/3, 2/3, 0.7469).", "This reference did relax, but we give no depth for the polar well where a calculation on its route failed or is in doubt.", "The remaining notes are on the crystal's structure and ground state.", "The magnetic order is undecided, since the lowest states are too close to rank with confidence.", "The V ions lie on a symmetry axis and, by a rough count from the net moment, may have their d level partly filled, and no run started from a Jahn–Teller distortion that alternates from ion to ion. So r²SCAN+rVV10 could have missed a gap that needs such a distortion, or an order of the orbitals or charges.", "Calculated moments can open a gap as narrow as this crystal's in one that is really a metal, as r²SCAN's do in TaSe₂, though a real gap may also be wider."]}, "run_times": {"this_property": ["r²SCAN+rVV10 relaxation, 3 runs (9 atoms, spin-polarised): from 29 s (240 k-points, 4 steps) to 70 s (240 k-points, 11 steps) on 16 vCPUs (AMD EPYC), summing to 2.5 min."]}}